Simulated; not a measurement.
{"formula": "Rh2S3", "space_group": "Pbcn", "property": "each d shell's own U and V, and the gap and moments with them", "method": {"name": "linear response for U and V, starting from the crystal as relaxed in r²SCAN", "program": "dft", "settings": {"element": "Rh"}, "run_in": "PBEsol+U+V", "as_run": ["The DFT code calculated U and V by linear response in PBEsol, without spin and with no atom moved, and repeated that until they were self-consistent."], "by_quantity": ["band gap: PBEsol with its own U and V"], "in_general": "U, the repulsion within a d shell, and V, that with the ligands' p shells, come from their occupations' response to shifted levels, self-consistently in PBEsol, on the ground state's structure and magnetic order. A U belongs to its functional and orbitals, here the 2+ ions'. Gaps missed measured ones by 0.7 eV on average. A 3d oxide's valence top can be falsely O p, as in LiCoO₂. The DFT code calculates the states, their responses and each U and V. Our own scripts take means, gaps and orbitals' shares from its outputs, and the middle of any V that it gives only as a range.", "caveats": ["U and V are calculated, but the orbitals on which they act were chosen here partly for giving gaps nearer to some measured ones, perhaps including this crystal's."]}, "notes": ["The DFT code calculated U and V by linear response in PBEsol, without spin and with no atom moved, and repeated that until they were self-consistent."], "values": {"mean_U_by_linear_response_in_eV": 6.11, "mean_V_to_the_ligands_by_linear_response_in_eV": 0.55, "band_gap_by_PBEsol+U+V_in_eV": 0.76, "largest_moment_of_an_atom_by_PBEsol+U+V_in_μB": 0, "d_share_of_the_valence-band_top_by_PBEsol+U+V_in_%": 10}, "structure": {"cell": {"a": 8.513, "b": 6.005, "c": 6.163}, "sites": [["Rh", "8d", 0.1064, 0.2487, 0.0327], ["S", "4c", 0, 0.548, 0.25], ["S", "8d", 0.1515, 0.1092, 0.3935]], "relaxed_in": "r²SCAN", "starting_structure": "a measured one from the Crystallography Open Database"}, "notes_on_the_results": {"notes": ["U: Rh 6.11 eV. V: Rh–S 0.61 eV at 2.31 Å and 0.48 eV at 2.42 Å, with 0.49 to 0.60 eV at lengths between.", "Raising the d levels of one Rh atom drives electrons out of its shell at 0.352 per eV with the potential held, and at 0.118 once the other electrons have responded. U is roughly the difference of those two rates' reciprocals.", "Occupations of the natural d orbitals, out of 1: Rh, 7.88 electrons, 0.96 × 3, 0.55, 0.52 of each spin.", "Band gap: U and V give 0.76 eV, the same U alone gives 0.75 eV, and plain PBEsol gives 0.21 eV.", "Within 0.3 eV of the k-mesh's band edges, the valence band is 87% S p and 10% Rh d, and the conduction band 63% Rh d and 26% S p. Here d is counted on the 2+ ions' orbitals."]}, "run_times": {"this_calculation": ["PBEsol+U+V self-consistent Hubbard parameters by DFPT with ground states and bands (20 atoms, 2×2×2 k-mesh, 2-point q-mesh): 4.2 min on 16 vCPUs (Intel Xeon)."]}}